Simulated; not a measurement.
{"formula": "Sr2Mg3InSn4", "space_group": "P-4m2", "property": "Mössbauer parameters", "of": {"nucleus": "119Sn"}, "method": {"name": "r²SCAN", "program": "dft", "known_error": "In our tests its isomer shifts missed 27 measured ones by 0.12 mm/s on average, and its splittings were typically a quarter off, and too large for tin(II)."}, "notes": ["The parameters are for atoms at rest. Velocities are for the γ ray of 23.87 keV. The splitting has the sign of eQVzz, for the excited level's tabulated quadrupole moment Q of −132 mb (Stone, IAEA, INDC(NDS)-0833, 2021). A site's number counts its element's sites in the structure's order.", "The isomer shift is against CaSnO₃ or SnO₂, from the density at the nucleus by a straight line that is fitted to the measured shifts of 27 sites. How well it ranks similar crystals hasn't been tested.", "Spin–orbit coupling is left out, which can move the gradients at and beside In and Sn. In our tests it moved some heavy elements' by next to nothing, and Bi's in Bi₂Se₃ by over half."], "values": {"sites": {"Sn1": {"isomer_shift_mm_per_s": 2.24, "quadrupole_splitting_mm_per_s": 1.55, "Vzz_1e21_V_per_m2": -18.7, "asymmetry": 0, "Vzz_axis": "along c"}, "Sn2": {"isomer_shift_mm_per_s": 2.24, "quadrupole_splitting_mm_per_s": 1.7, "Vzz_1e21_V_per_m2": -20.5, "asymmetry": 0, "Vzz_axis": "along c"}, "Sn3": {"isomer_shift_mm_per_s": 1.87, "quadrupole_splitting_mm_per_s": -1.2, "Vzz_1e21_V_per_m2": 14.0, "asymmetry": 0.5, "Vzz_axis": "at right angles to c"}}, "mean_isomer_shift_mm_per_s": 2.05}, "structure": {"cell": {"a": 4.906, "c": 11.874}, "sites": [["Sr", "2g", 0, 0.5, 0.2651], ["Mg", "1a", 0, 0, 0], ["Mg", "2g", 0, 0.5, 0.627], ["In", "1b", 0.5, 0.5, 0], ["Sn", "1c", 0.5, 0.5, 0.5], ["Sn", "1d", 0, 0, 0.5], ["Sn", "2g", 0, 0.5, 0.8602]], "relaxed_in": "r²SCAN", "starting_structure": "a calculated one from the Alexandria database"}, "ground_state": {"method": "r²SCAN", "program": "dft", "energy_above_hull_meV_per_atom": 46, "magnetic_order": "none"}, "notes_on_the_results": {"notes": ["By Löwdin's projections, Sn1's valence shell holds 1.61 s and 3.37 p electrons, of which the p orbital along the axis of Vzz holds 1.35 electrons, and the two across it 1.01 each on average; Sn2's valence shell holds 1.61 s and 3.38 p electrons, of which the p orbital along the axis of Vzz holds 1.37 electrons, and the two across it 1.01 each on average; Sn3's valence shell holds 1.43 s and 3.56 p electrons, of which the p orbital along the axis of Vzz holds 0.97 electrons, and the two across it 1.30 each on average. These counts move charge from anions to cations, so they compare only between sites with like neighbours, and to about 0.03 electron. In our tests such counts followed large changes of a gradient, but not always those of about 10%. In a few test crystals an s electron was worth about +3.6 mm/s of shift, and a p electron −0.4."]}, "run_times": {"this_property": ["r²SCAN single point with electric field gradients, 2 runs (10 atoms): 15 s (648 k-points) and 23 s (1,440 k-points) on 16 vCPUs (AMD EPYC).", "r²SCAN single point (10 atoms, 294 k-points): 33 s on 4 vCPUs (AMD EPYC).", "Together these used 12 vCPU-minutes."]}}